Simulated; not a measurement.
{"formula": "Pt2NiIn", "space_group": "I4/mmm", "property": "orbital make-up of the electronic states", "method": {"name": "r²SCAN, with Löwdin's projections of the states", "program": "our DFT code", "known_error": "In our tests on 61 crystals, our DFT code and VASP agreed within 0.05 eV on a centre and 1 point on a share nine times in ten, but another choice of orbitals often changes a share by 10 to 60% of itself, and typically moves a centre by 0.1 eV, or by 0.3 for an early metal's d and 0.7 for a metal's p."}, "notes": ["Our DFT code projects the states on free atoms' orbitals, made orthogonal by Löwdin's method, and our own script averages over energy, so counts and shares are approximate.", "A shell's centre is the mean energy of the middle 80% of its filled states, over all its element's atoms, and its marks are the means around their 10% and 90% points. Its count includes its share of the bonds, so a formally empty shell has one too.", "Energies are from the Fermi level, and states are counted down to −12 eV, or −17 for In 5s and In 5p. A shell may have gaps between its marks, so its centre is a mean and needn't be a level. Weight in a distant band can pull a mark far out, and the centre too.", "Densities of states are of both spins, and are converged to about 5%, except beside narrow peaks and in dips. Those at the Fermi level are averaged over about 0.1 eV, so beside a steep edge they take in its tail.", "The rest of the states lies in shells that aren't named, such as most elements' outer s, or in no orbital, as between the atoms. Most metals' empty p shells aren't projected on, so their neighbours' counts and shares take in part of that weight.", "These states are calculated without spin–orbit coupling, which would split In 5p and Pt 5d.", "The remaining notes are on the crystal's structure and ground state.", "r²SCAN can give a metal moments that are too large, or that the real one lacks, and can choose the wrong order."], "caution": "The crystal's structure or ground state is in some doubt; see the notes after the results.", "structure": {"cell": {"a": 4.018, "c": 7.56}, "sites": [["Pt", "4d", 0, 0.5, 0.25], ["Ni", "2a", 0, 0, 0], ["In", "2b", 0, 0, 0.5]], "relaxed_in": "r²SCAN", "starting_structure": "a calculated one from the Alexandria database"}, "values": {"filled_shells": {"Pt 5d": {"electrons_per_atom": 9.1, "centre_eV": -3.43, "lower_mark_eV": -5.5, "upper_mark_eV": -1.4}, "Ni 3d": {"electrons_per_atom": 8.8, "centre_eV": -1.81, "lower_mark_eV": -3.9, "upper_mark_eV": -0.6}, "In 5s": {"electrons_per_atom": 1.2, "centre_eV": -6.91, "lower_mark_eV": -9.2, "upper_mark_eV": -1.8}, "In 5p": {"electrons_per_atom": 2.3, "centre_eV": -4.42, "lower_mark_eV": -7.3, "upper_mark_eV": -1.1}}, "states_at_the_fermi_level_per_eV_per_atom": 0.54, "mean_states_per_eV_per_atom_in_ranges_from_the_fermi_level": {"−1.5 to 0 eV": 1.07, "−0.3 to 0 eV": 0.63, "0 to 0.3 eV": 0.57, "0 to 1.5 eV": 0.41}, "shares_at_the_fermi_level_percent": {"Ni 3d": 47, "Pt 5d": 32, "In 5p": 10, "In 5s": 2, "the rest": 8}, "states_at_the_fermi_level_per_eV_per_atom_of_its_element": {"Pt 5d": 0.34, "Ni 3d": 1.02, "In 5s": 0.052, "In 5p": 0.21}}, "ground_state": {"method": "r²SCAN", "program": "our DFT code", "energy_above_hull_meV_per_atom": 45, "magnetic_order": "ferromagnetic", "kind_of_order_is_decided_in_this_method": false}, "notes_on_the_results": {"notes": ["Within 1.5 eV of the Fermi level the density of states, per eV and atom and averaged over about 0.1 eV, is highest (2.04) at −1.10 eV. Within 1.5 eV of the Fermi level it is lowest (0.27) at +0.85 eV.", "The remaining notes are on the crystal's structure and ground state.", "The magnetic order is undecided, since the lowest states are too close to rank with confidence.", "A distortion to a lower symmetry strains the crystal by up to 0.2% and shifts atoms by up to 0.02 Å, which is averaged out in the structure that is given."]}, "run_times": {"this_property": ["Our DFT code, r²SCAN single point with density of states (8 atoms, 10×10×10 k-mesh, 19×19×19 k-mesh for the density of states, spin-polarised): 4.6 min on 16 vCPUs (Intel Xeon)."]}}